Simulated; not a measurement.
{"formula": "Sr3AgIn3", "space_group": "C2/m", "property": "relaxed structure and formation energy", "method": {"name": "r²SCAN", "program": "dft", "known_error": "On alloys and other crystals with few anions or none in our tests, it missed measured formation enthalpies by 0.05 eV per atom and volumes by 1.5% on average. Its competing phases and elements may have used any of our builds. Put on one zero, their energies agreed within 0.13 meV per atom in nine of ten, but about one magnetic run in fifty ended in another state."}, "notes": ["DFT took every step of the relaxation. No distortion of lower symmetry was looked for, except any that an order of spins or orbitals brings, so the crystal may be unstable against one.", "The hull is built from a list of measured and predicted phases of these elements, in the same method. Most of those were relaxed by a learned potential and then loosely by DFT, which in a few left the potential's cell as it was.", "In our tests the cohesive energies of 22 transition metals missed by 0.4 eV per atom on average, and a compound carries its elements' errors in proportion.", "The states at the Fermi level are averaged over about 0.1 eV.", "A label such as Sr1 counts that element's sites, in the structure's order.", "The formation energy is relative to fcc Sr (ferromagnetic in r²SCAN, unlike the real metal; the moments lower that metal by about 8 meV per Sr atom), fcc Ag and tetragonal In.", "Our list of phases has no other structure of this formula, so none was compared."], "caution": "Some of these results are doubtful; see the notes after them.", "structure": {"cell": {"a": 12.543, "b": 4.327, "c": 17.227, "beta": 105.01}, "sites": [["Sr", "4i", 0.0008, 0, 0.3851], ["Sr", "4i", 0.1205, 0, 0.924], ["Sr", "4i", 0.2306, 0, 0.2325], ["Ag", "4i", 0.3045, 0, 0.6295], ["In", "4i", 0.3166, 0, 0.4616], ["In", "4i", 0.4007, 0, 0.9234], ["In", "4i", 0.4886, 0, 0.7718]], "relaxed_in": "r²SCAN", "before_relaxation": {"source": "a calculated one from the Alexandria database", "space_group": "C2/m", "cell": {"a": 12.358, "b": 4.544, "c": 17.13, "beta": 106.74}, "sites": [["Sr", "4i", 0.0107, 0, 0.3841], ["Sr", "4i", 0.1156, 0, 0.9239], ["Sr", "4i", 0.2352, 0, 0.2318], ["Ag", "4i", 0.2861, 0, 0.6249], ["In", "4i", 0.3296, 0, 0.4622], ["In", "4i", 0.3968, 0, 0.9233], ["In", "4i", 0.4818, 0, 0.77]]}}, "values": {"formation_energy_eV_per_atom": -0.482, "energy_above_hull_meV_per_atom": 37, "cohesive_energy_eV_per_atom": 2.69, "band_gap_eV": 0.0, "states_at_fermi_level_per_eV_per_atom": 0.63, "unenhanced_sommerfeld_coefficient_mJ_per_K2_per_mol_of_atoms": 1.47, "density_g_per_cm3": 5.26, "volume_Å3_per_atom": 32.25, "magnetic_order": "none", "dimensions_of_bonding": 3, "is_polar": false, "nearest_neighbours_Å": {"Ag–In": 2.87, "In–In": 3.09, "Sr–Ag": 3.32, "Sr–In": 3.47}, "neighbours": {"Sr1": "3 Ag (2 at 3.32 and 1 at 3.77 Å), 7 In at 3.49 to 3.84 Å and 6 Sr at 3.97 to 4.37 Å", "Sr2": "7 In (4 at 3.47, 2 at 3.50 and 1 at 3.52 Å) and 6 Sr (2 at 4.20, 2 at 4.25 and 2 at 4.33 Å)", "Sr3": "2 Ag at 3.33 Å, 6 In at 3.48 to 3.81 Å and 7 Sr at 4.25 to 4.37 Å", "Ag": "4 In (2 at 2.87, 1 at 2.90 and 1 at 2.94 Å) and 5 Sr (2 at 3.32, 2 at 3.33 and 1 at 3.77 Å)", "In1": "3 Ag (2 at 2.87 and 1 at 2.94 Å), 2 In at 3.22 Å and 6 Sr at 3.65 to 3.84 Å", "In2": "2 In at 3.09 and 3.12 Å (109° apart) and 7 Sr at 3.47 to 3.52 Å", "In3": "1 Ag at 2.90 Å, 1 In at 3.09 Å (Ag–In–In 110°) and 7 Sr at 3.47 to 3.54 Å"}, "lowest_mixture_of_other_formulas": [{"formula": "SrIn", "space_group": "Fdd2", "share_of_atoms": 0.571, "formation_energy_eV_per_atom": -0.564, "structure_is_from": "the Materials Project"}, {"formula": "SrAgIn", "space_group": "Imm2", "share_of_atoms": 0.429, "formation_energy_eV_per_atom": -0.459, "structure_is_from": "OQMD"}], "energy_above_that_mixture_meV_per_atom": 37}, "notes_on_the_results": {"notes": ["Started from a learned potential's guess instead, DFT relaxes the crystal into another form, which isn't clearly lower.", "No lower state came from starting with parallel or opposed spins."]}, "run_times": {"relaxation_and_ground_state": ["The learned potential PET-MAD, first guess at the structure, which DFT may not use (14 atoms): 12 s on 4 vCPUs (AMD EPYC).", "r²SCAN single point, 3 runs (14 atoms): from 18 s (80 k-points, light settings) to 45 s (25 k-points, spin-polarised) on 4 vCPUs (AMD EPYC), summing to 97 s.", "r²SCAN single point, 22 runs: from 7 s (14 atoms, 96 k-points, light settings) to 2.2 min (28 atoms, 48 k-points, spin-polarised, light settings) on 16 vCPUs, summing to 11 min.", "r²SCAN relaxation, 4 runs (14 atoms): from 13 s (36 k-points, 5 steps) to 39 s (108 k-points, 8 steps) on 16 vCPUs (AMD EPYC), summing to 1.8 min.", "r²SCAN single point with band energies (14 atoms, 120 k-points, bands at 138 k-points): 28 s on 16 vCPUs (AMD EPYC).", "Together these used 3.7 vCPU-hours."]}}